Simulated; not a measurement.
{"formula": "MgMnPt2", "space_group": "P4/mmm", "property": "electric field gradients and quadrupole couplings", "method": {"name": "r²SCAN", "program": "dft", "known_error": "These runs use the DFT code's usual PAW data, as the ground state did."}, "notes": ["The gradients are for atoms at rest. Vzz is the tensor's principal value of largest size. A coupling is the size of eQVzz/h, for the isotope's tabulated quadrupole moment Q (Stone, IAEA, INDC(NDS)-0833, 2021).", "Spin–orbit coupling is left out, which can move the gradients at and beside Pt. In our tests it moved some heavy elements' by next to nothing, and Bi's in Bi₂Se₃ by over half.", "We haven't compared a gradient at Pt with measurement, so the known error doesn't cover it.", "The gradients are those of the magnetic state, whose order, uneven filling of the orbitals or slight distortion can give a site a gradient or an asymmetry that the structure's symmetry forbids. Where it makes a site's atoms differ, the largest is given. An NQR line leaves out the hyperfine field of that order, which would split it.", "The remaining notes are on the crystal's structure and ground state.", "r²SCAN can give a metal moments that are too large, or that the real one lacks, and can choose the wrong order."], "caution": "Some of these results are doubtful; see the notes after them.", "values": {"sites": {"Mg": {"Vzz_1e21_V_per_m2": -0.5, "asymmetry": 0.0, "isotope": "25Mg", "quadrupole_coupling_size_MHz": 2.4, "highest_NQR_line_MHz": 0.721}, "Mn": {"Vzz_1e21_V_per_m2": -2.13, "asymmetry": 0.0, "isotope": "55Mn", "quadrupole_coupling_size_MHz": 17.0, "highest_NQR_line_MHz": 5.09}, "Pt": {"Vzz_1e21_V_per_m2": 16.3, "asymmetry": 0.64, "Vzz_axis": "along c"}}}, "structure": {"cell": {"a": 4.134, "c": 3.542}, "sites": [["Mg", "1a", 0, 0, 0], ["Mn", "1c", 0.5, 0.5, 0], ["Pt", "2e", 0, 0.5, 0.5]], "relaxed_in": "r²SCAN", "starting_structure": "a calculated one from the Alexandria database"}, "ground_state": {"method": "r²SCAN", "program": "dft", "energy_above_hull_meV_per_atom": 24, "magnetic_order": "antiferromagnetic"}, "notes_on_the_results": {"notes": ["By Löwdin's projections in the DFT code, Pt's d orbitals hold 9.27 electrons, and dxy + dx²−y² − (dxz + dyz)/2 − dz² is −0.06, with z along the axis of Vzz. These counts move charge from anions to cations, so they compare only between sites with like neighbours, and to about 0.03 electron. A positive imbalance makes Vzz more positive, but uneven p orbitals, which aren't counted, often outweigh it.", "The gradient at Pt is what is left of large parts that cancel.", "At Mg and Mn, a coarser mesh of k-points may change the gradient by up to a quarter, or by 0.04 × 10²¹ V/m² where it is small."]}, "run_times": {"this_property": ["r²SCAN single point with electric field gradients (8 atoms, 3,136 k-points, spin-polarised): 39 s on 16 vCPUs (Intel Xeon).", "r²SCAN single point with electric field gradients on a coarser k-mesh as a check (8 atoms, 1,536 k-points, spin-polarised): 1.7 min on 4 vCPUs (Intel Xeon).", "r²SCAN single point (8 atoms, 700 k-points, spin-polarised): 49 s on 4 vCPUs (AMD EPYC).", "Together these used 21 vCPU-minutes."]}}